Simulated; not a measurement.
{"formula": "Rb6Br2Cl3F", "space_group": "C2/m", "property": "Bader charges", "method": {"name": "r²SCAN+rVV10, with Bader's analysis of the density", "program": "our DFT code", "known_error": "In our tests on over 100 crystals, our DFT code's and VASP's mean charges of an element differed by 0.01 e in the median, and by about 0.3 e at most, in perchlorates, where our DFT code's match a calculation with all the electrons."}, "notes": ["A Bader charge is not an oxidation state: in a salt it's usually smaller, and in an alloy it also counts how the atoms share the space.", "Our own script averages the atoms' charges, and gives any maximum of the density on a bond between two like atoms of a non-metal or metalloid to those atoms.", "The remaining notes are on the crystal's structure and ground state.", "The gap of a halide in r²SCAN+rVV10 is typically 25 to 35% too narrow, by our tests."], "structure": {"cell": {"a": 20.017, "b": 4.598, "c": 9.263, "beta": 103.3}, "sites": [["Rb", "4i", 0.1532, 0, 0.5687], ["Rb", "4i", 0.1641, 0, 0.0943], ["Rb", "4i", 0.4953, 0, 0.7212], ["Br", "4i", 0.3358, 0, 0.1683], ["Cl", "2a", 0, 0, 0], ["Cl", "4i", 0.3291, 0, 0.6593], ["F", "2c", 0, 0, 0.5]], "relaxed_in": "r²SCAN+rVV10", "starting_structure": "a calculated one from the Alexandria database"}, "values": {"mean_charges_e": {"Rb": 0.85, "Br": -0.82, "Cl": -0.85, "F": -0.9}, "mean_basin_volumes_Å3": {"Rb": 28.9, "Br": 45.5, "Cl": 40.0, "F": 23.7}}, "ground_state": {"method": "r²SCAN+rVV10", "program": "our DFT code", "energy_above_hull_meV_per_atom": 48, "magnetic_order": "none"}, "run_times": {"this_property": ["Our DFT code, r²SCAN+rVV10 single point with Bader charges (12 atoms, 96 k-points): 14 s on 16 vCPUs (Intel Xeon)."]}}